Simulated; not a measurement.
{"formula": "RbPb2Cl5", "space_group": "P2_1/c", "property": "a calculation that gave no result", "of": "the gap's shift by zero-point motion and by warming, and its slope", "method": {"name": "the gap with temperature, starting from the crystal as relaxed in r²SCAN+rVV10", "program": "Our DFT code for the ground state", "settings": {"functional": "PBEsol"}, "in_general": "Second-order perturbation theory (Allen, Heine and Cardona, non-adiabatic) shifts the ground state's band edges by PBEsol's or r²SCAN's harmonic phonons, corrected for long polar waves. Thermal expansion comes from a learned potential, which relaxes the crystal itself, and its effect from the ground state's method. Anharmonicity, spin–orbit coupling and excitons are omitted. PBE's zero-point shifts mostly lie within 25% of measured ones (Miglio and others, 2020), and slopes are usually too gentle. A run that names no functional takes r²SCAN where the tool allows that for the crystal, and otherwise PBEsol. In our tests on 15 crystals, r²SCAN's zero-point shifts were 40% over measured ones at the median. PBEsol's shifts are ABINIT's or Quantum ESPRESSO 7.5's, with our own pseudopotentials. r²SCAN's are VASP's, from displaced supercells. Our scripts join the sums and work out α, the expansion, supercells' force constants and, outside ABINIT, the longest waves."}, "notes": ["Its times may leave out other runs that it had begun."], "structure": {"cell": {"a": 8.969, "b": 7.933, "c": 12.452, "beta": 90.12}, "sites": [["Rb", "4e", 0.0097, 0.0602, 0.3322], ["Pb", "4e", 0.2485, 0.566, 0.4935], ["Pb", "4e", 0.4941, -0.0138, 0.6748], ["Cl", "4e", 0.0414, 0.1808, 0.0753], ["Cl", "4e", 0.2768, 0.152, 0.8102], ["Cl", "4e", 0.2712, 0.6859, 0.7212], ["Cl", "4e", 0.2825, 0.5418, 0.9985], ["Cl", "4e", 0.4569, 0.1676, 0.0966]], "relaxed_in": "r²SCAN+rVV10", "starting_structure": "a guess, made by putting other elements into another crystal's structure, and relaxing or resizing it with learned potentials"}, "notes_on_the_results": {"notes": ["On the meshes that this cell's shape and symmetry call for, the gap with temperature could outlast the 20 hours that a run is given here."]}}